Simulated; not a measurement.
{"formula": "Ti5TaC5", "space_group": "C2/m", "property": "optical response and colour of a metal", "method": {"name": "r²SCAN", "program": "dft", "known_error": "In our tests on 21 metals, its reflectance near 633 nm missed the measured one by 4 percentage points in the median, but by 19 to 28 in copper, TiN and AuAl₂, and in an earlier test by 38 in VN."}, "notes": ["The spectrum is that of independent particles, without local fields or spin–orbit coupling. The free electrons' damping isn't calculated, but taken as 0.1 eV. The transitions between bands are smeared by 0.1 eV, and their lifetimes, which would smooth peaks and dips, are left out.", "A reflectance is a flat surface's at normal incidence, and the colour is that of its mirror reflection in daylight. They and ε are means over polarisations. The film is free-standing and has that mean ε, and the sunlight is AM1.5G. The sphere is far smaller than the wavelength, and a value for a range is a mean over photon energy.", "The lowest plasmon is taken as the first energy at which ε₁ rises through zero with an ε₂ under 2, or under 5 if that zero is sharp. The strongest peak of energy loss can lie far higher. Over 8 eV ε₁ often grazes zero, so the plasmon can be many eV wide, and another zero could have counted. Its energy hasn't been tested against measurement."], "values": {"unscreened_plasma_energy_of_free_electrons_eV": 3.34, "least_unscreened_plasma_energy_over_polarisations_eV": 3.16, "polarisation_of_plasmon_and_onset": "in the direction in which the crystal conducts best", "lowest_plasmon_eV": 22.65, "interband_onset_eV": null, "reflectance_percent": {"450 nm": 42, "550 nm": 44, "633 nm": 50, "650 nm": 51}, "permittivity_at_633_nm": {"ε1": 1.1, "ε2": 16}, "interband_ε2": {"0.5 eV": 41, "0.75 eV": 29, "1 eV": 24, "1.25 eV": 23, "1.5 eV": 25, "2 eV": 16, "3 eV": 14, "5 eV": 10}, "colour_CIELAB": {"L*": 73, "a*": 3, "b*": 3, "C*": 4}, "sunlight_absorbed_by_an_opaque_piece_percent": 48, "daylight_through_a_10_nm_film_percent": 30, "width_of_hyperbolic_range_eV": 0.0, "absorption_of_a_small_sphere_in_water_um2_per_um3": {"400 to 700 nm": 14, "700 to 1350 nm": 5.2}, "mean_interband_ε2_from_800_to_2500_nm": 27}, "structure": {"cell": {"a": 9.733, "b": 4.349, "c": 6.159, "beta": 108.47}, "sites": [["Ti", "2a", 0, 0, 0], ["Ti", "4i", 0.3218, 0, 0.1693], ["Ti", "4i", 0.3289, 0, 0.6536], ["Ta", "2c", 0, 0, 0.5], ["C", "2d", 0, 0.5, 0.5], ["C", "4i", 0.1675, 0, 0.3305], ["C", "4i", 0.1679, 0, 0.8382]], "relaxed_in": "r²SCAN", "starting_structure": "a calculated one from the Alexandria database"}, "ground_state": {"method": "r²SCAN", "program": "dft", "energy_above_hull_meV_per_atom": 26, "magnetic_order": "none"}, "notes_on_the_results": {"notes": ["The free electrons' plasma energy is 3.34 eV (3.6 at 12° from a, 3.2 at 31° from c and 3.2 along b). The plasmon is given for light polarised in the direction in which the crystal conducts best. That polarisation's ε₁ first rises through zero at 1.16 eV, but with an ε₂ of 24 that is too damped to count as a plasmon. The lowest zero that is sharp, or has little loss, is the plasmon at 22.65 eV.", "For light polarised in the direction in which the crystal conducts best, the ε₂ of the transitions between bands is already over 1 at 0.3 eV, the lowest energy that is looked at, so no onset is given. A clear window, in which it stays under 1 just above the plasmon, is looked for only where the plasmon lies under 5 eV.", "At 633 nm, by axis, ε is −2.7 + 18i at 36° from c, 1.2 + 18i along b and 4.6 + 14i at 17° from a. Depending on the polarisation, the reflectance runs from 43 to 55%, a contrast of 12 points.", "The absorption of a small sphere of it in water has no strong, clear peak between 0.5 and 5 eV, but rises to 45 μm² per μm³ by 5 eV. The sphere's plasmon needs ε₁ near −3.5 and a small ε₂.", "From 5.47 eV to 6.18 eV, ε₁ is negative for one polarisation and positive for another, and that is the widest of several such stretches. But to count as hyperbolic it has to be larger in size than ε₂ in both, and no such range is 0.05 eV wide. Within that stretch it comes nearest at 5.81 eV, where ε is −0.75 + 9.0i along b and 0.78 + 9.5i at 10° from a."]}, "run_times": {"this_property": ["r²SCAN single point with independent-particle optics (11 atoms, 480 k-points, 71 empty bands): 10 min on 16 vCPUs (AMD EPYC)."]}}